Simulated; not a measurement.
{"formula": "Rb3NdAc2S6", "space_group": "C2/m", "property": "electric field gradients and quadrupole couplings", "method": {"name": "r²SCAN+rVV10", "program": "our DFT code", "known_error": "In our tests on 74 crystals, 83 quadrupole couplings of various elements lay typically 10% from the measured ones, and within 25% four times in five, though small ones can be far off."}, "notes": ["The gradients are for atoms at rest. Vzz is the tensor's principal value of largest size. A coupling is the size of eQVzz/h, for the isotope's tabulated quadrupole moment Q (Stone, IAEA, INDC(NDS)-0833, 2021). A site's number counts its element's sites in the structure's order.", "We haven't compared a gradient at Ac with measurement, so the known error doesn't cover it.", "Any hyperfine field from the 4f moments of Nd is left out.", "The values leave out spin–orbit coupling.", "The remaining notes are on the crystal's structure and ground state.", "Nd is calculated as trivalent, with its 4f electrons held in the core, so their moment and levels are left out. Its PAW file is pslibrary's, regenerated with an added f projector that was set by agreement with VASP.", "The gap in r²SCAN+rVV10 is usually too narrow, but the 4f levels that are left out, above all Pr's and Tb's, can really lie inside a wide gap, and make the real one narrower still."], "structure": {"cell": {"a": 7.544, "b": 13.066, "c": 8.032, "beta": 108.26}, "sites": [["Rb", "2a", 0, 0, 0], ["Rb", "4g", 0, 0.3329, 0], ["Nd", "2d", 0, 0.5, 0.5], ["Ac", "4h", 0, 0.1666, 0.5], ["S", "4i", 0.2463, 0, 0.7043], ["S", "8j", 0.2291, 0.339, 0.7045]], "relaxed_in": "r²SCAN+rVV10", "starting_structure": "a calculated one from the Alexandria database"}, "values": {"sites": {"Rb1": {"Vzz_1e21_V_per_m2": -4.3, "asymmetry": 0.12, "Vzz_axis": "at 42° to its shortest bond (to S)", "isotope": "87Rb", "quadrupole_coupling_size_MHz": 13.9, "highest_NQR_line_MHz": 6.96}, "Rb2": {"Vzz_1e21_V_per_m2": -4.04, "asymmetry": 0.0, "Vzz_axis": "at 41° to its shortest bond (to S)", "isotope": "87Rb", "quadrupole_coupling_size_MHz": 13.0, "highest_NQR_line_MHz": 6.51}, "Nd": {"Vzz_1e21_V_per_m2": null}, "Ac": {"Vzz_1e21_V_per_m2": 15.7, "asymmetry": 0.01}, "S1": {"Vzz_1e21_V_per_m2": 0.96, "asymmetry": 0.22, "isotope": "33S", "quadrupole_coupling_size_MHz": 1.62, "highest_NQR_line_MHz": 0.815}, "S2": {"Vzz_1e21_V_per_m2": 0.97, "asymmetry": 0.26, "isotope": "33S", "quadrupole_coupling_size_MHz": 1.63, "highest_NQR_line_MHz": 0.823}}}, "ground_state": {"method": "r²SCAN+rVV10", "program": "our DFT code", "energy_above_hull_meV_per_atom": 5, "magnetic_order_without_4f_moments": "none"}, "notes_on_the_results": {"notes": ["In 10²¹ V/m², Vzz comes out as +4.1 (asymmetry 0.02) at Nd. That isn't given as a value, since the 4f electrons are frozen as a round shell, which leaves out their own gradient."]}, "run_times": {"this_property": ["Our DFT code, r²SCAN+rVV10 single point with electric field gradients (12 atoms, 96 k-points): 13 s on 16 vCPUs (Intel Xeon)."]}}